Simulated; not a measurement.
{"formula": "K2NiNp3O12", "space_group": "P-1", "property": "magnetic ordering temperature, exchange couplings and magnons", "method": {"name": "r²SCAN+U (U = 2.4 eV on Ni and 1 eV on Np) fit to collinear orders' energies, with a classical Monte Carlo", "program": "The DFT code and UppASD 6.0.2", "known_error": "On oxides and fluorides with a U it was mostly too low, and came within a quarter of the measured ordering temperature for 7 of 9 in our first test but only 1 of 11 in a second, where it gave 0.1 to 2 times the measured one, and it was far too high for a ferromagnetic iodide."}, "notes": ["The couplings are from the energies of collinear orders, with the relaxed crystal held. 19 runs were made, in cells of up to 36 atoms. The k-meshes have 18 to 36 points.", "The Curie–Weiss temperature is much rougher than an ordering temperature, and can have the wrong sign where couplings compete.", "With a U the couplings and magnons may still be too strong. Classical spins order too low, which can hide that in the temperature.", "An element's sites are numbered as they come in the structure.", "The remaining notes are on the crystal's structure and ground state.", "The ground state's moments on neptunium are the spins alone, without the orbital moments that spin–orbit coupling brings. The real moments on neptunium, and their order, may be quite different, or they may vanish.", "In our tests on oxides, the gap in r²SCAN with a U missed measured ones by 0.5 eV on average, and was about as often too wide as too narrow.", "With spin–orbit coupling a gap in r²SCAN+U is usually too narrow, so it needn't be nearer the real one than the gap without.", "r²SCAN+U can choose the wrong magnetic order, or give one to a crystal that really has none.", "With a U, an order of the d orbitals can distort a crystal far more than it really does."], "caution": "The crystal's structure or ground state is in some doubt; see the notes after the results.", "values": {"curie_temperature_K": null}, "structure": {"cell": {"a": 7.315, "b": 7.367, "c": 7.412, "alpha": 64.94, "beta": 65, "gamma": 65}, "sites": [["K", "2i", 0.4917, 0.672, 0.6992], ["Ni", "1a", 0, 0, 0], ["Np", "1b", 0, 0, 0.5], ["Np", "1c", 0, 0.5, 0], ["Np", "1d", 0.5, 0, 0], ["O", "2i", 0.0532, 0.0602, 0.6888], ["O", "2i", 0.0681, 0.6867, 0.0525], ["O", "2i", 0.0731, 0.6623, 0.7006], ["O", "2i", 0.3023, 0.9371, 0.3481], ["O", "2i", 0.3097, 0.9504, 0.9303], ["O", "2i", 0.3363, 0.3138, 0.947]], "relaxed_in": "r²SCAN+U (U = 2.4 eV on Ni and 1 eV on Np)", "starting_structure": "a calculated one from the Alexandria database"}, "ground_state": {"method": "r²SCAN+U", "program": "dft", "energy_above_hull_meV_per_atom": 91, "magnetic_order": "ferromagnetic"}, "notes_on_the_results": {"notes": ["Because of the f moments of Np, none of the figures below is given as a value.", "They are fitted to E = −Σ J e·e over pairs of unit vectors, so a positive J favours parallel spins. There are 9 couplings, out to 7.4 Å, which take in those of longer bonds. Of the couplings, 2 are too small to tell from none, and taken as none. The fit misses the energies by 0.01 meV per spin, where those energies span 18 meV per spin. The spins are Ni 2.0 and Np3 1.0 μB, by the orders' net moments. Spin–orbit coupling is left out, and the functional describes the f moments of Np badly, so what follows may be far from the truth.", "The chief couplings in meV, each with the first atom's number of such neighbours: Ni–Np3 +6.73 (2 at 3.66 Å), −0.08 (2 at 6.74 Å); Ni–Ni +1.52 (2 at 7.32 Å), +1.98 (2 at 7.37 Å), +2.15 (2 at 7.41 Å); Np3–Np3 +0.03 (2 at 7.37 Å), +0.06 (2 at 7.41 Å).", "All of one atom's couplings add up to: Ni +24.6, Np3 +13.5 meV.", "In the model this order is stable against every small turn, so no spiral, canting or other order lies lower.", "In a classical Monte Carlo (UppASD) it orders at 45 K, against 78 K in mean field. The Curie–Weiss temperature is +76 K for these classical spins.", "Magnons, by UppASD's linear spin-wave theory without anisotropy: their band is 48 meV wide, and the stiffness D of ħω = Dq² is 83 meV Å², the geometric mean of three principal values that run from 43 to 220. That is an exchange stiffness A of 0.32 pJ/m.", "With the same couplings, quantum spins that all had one S would have mean-field and Curie–Weiss temperatures (S + 1)/S times as large as these classical ones. But the model's moments differ in size, and if the real spins do too, no such factor holds.", "The remaining notes are on the crystal's structure and ground state.", "The crystal's relaxation moved far from the starting structure.", "The crystal's relaxation began in space group R-3m with 18 atoms in the primitive cell, and didn't keep that symmetry."]}, "run_times": {"this_property": ["r²SCAN+U single point, 19 runs (spin-polarised): from 44 s (18 atoms, 36 k-points) to 3.2 min (36 atoms, 18 k-points) on 16 vCPUs, summing to 30 min.", "UppASD, classical Heisenberg Monte Carlo temperature scan with the model's ground state and spin waves (2 spins and 9 couplings per cell, supercells of some thousands of spins): 22 s on 16 vCPUs (AMD EPYC).", "Together these used 8.1 vCPU-hours."]}}